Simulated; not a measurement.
{"property": "formation energy and charge levels of a defect in a 2D semiconductor or insulator", "host": "monolayer ZrS₂ (1T)", "formula": "ZrS2", "defect": "an interstitial of B inside the layer", "symbol": "B_i", "series": ["Interstitials in monolayer ZrS₂, with what is put in changing", "Monolayers with B as an interstitial, with the host changing"], "method": "Plane-wave PAW DFT in our DFT code, on a free-standing monolayer that repeats only in its plane, with no symmetry and no vibrations. r²SCAN+rVV10 made 82 rough relaxations in a cell of 36 sites at one k-point, from different sites, remade bonds, random moves and net spins, and from the lowest neutral shapes among 120 relaxations in a learned potential. The search had no starts from the learned potential PET-MAD. In 3,051 other cases its starts gave a neutral form over 0.1 eV (4% of a typical gap) below the other first starts' in 1.0%, and such a form of another defect in 2.4%. That test covered only neutral states. r²SCAN+rVV10 relaxed the lowest few at each charge in the main cell of 108 sites at Γ, and HSE06, which has no dispersion here, relaxed the lowest few of those, and each charge's shape at the next. r²SCAN+rVV10 also tried HSE06's lowest. rev-vdW-DF2 relaxed only r²SCAN+rVV10's lowest, or failing that HSE06's. Each of these three functionals has its own lattice, which is held. Forces were brought under 0.025 eV/Å. The charges from −2 to +2 were tried. The screened hybrid is a single point on HSE06's structure. It is r²SCAN with a share of exact exchange that follows the sheet's calculated screening, from 9% at short range to 100% at long range. Spin–orbit coupling is only in the values that name it, which are single points with any moment along the normal. Each listed charge's lowest state in the main cell was tested by our DFT code's search for lower electronic states. A charged cell is corrected to a lone defect by our own form of the dielectric-slab correction (after Komsa and others, Phys. Rev. X 4, 031044), with r²SCAN+rVV10's static polarisabilities and the far atoms' potentials.", "lab_check_and_known_error": "This kind missed its lab check for levels, sites and ionisation energies, and passed it for the type of doping. The levels were measured by tunnelling in Mo and W dichalcogenides on substrates, while these sheets are free, and are themselves uncertain by 0.1 to 0.35 eV. With spin–orbit shifts added, HSE06's one-electron levels missed 21 measured depths by 0.30 eV on average (14% of the gap, against a mark of 10%), mostly by being shallower, and ordered 87% of clearly different pairs rightly. Its charge transition levels missed 12 by 0.29 eV (15%), the screened hybrid's by 0.27 (14%), and both ordered only 55% rightly. HSE06 had the measured type of doping in 24 of 26 cases, and the site, shape or spin in 10 of 14, some of them measured on thicker crystals, and two hosts' ionisation energies missed by 3% on average. Before doubtful measurements were set aside those were 25 of 29, 10 of 15 and, for three hosts, 6%. No formation energy was checked against a measurement. In r²SCAN+rVV10, and mostly in Mo and W dichalcogenides, a cell about twice as large moved formation energies and levels by 0.02 eV on average (under 1% of the mean energy or gap), though a shallow carrier's can move by 0.2. In that functional VASP repeated 49 formation energies to 0.02 eV on average (0.7% of their mean size), and 99 levels to under 0.01 eV (0.3% of the gap). In 59 cases from across this kind, a search with three times the starts found an HSE06 state that was over 0.1 eV lower (4% of a typical gap) at 10 of 195 charges, by up to 0.85 eV, though at none in a Mo or W dichalcogenide.", "definitions": "A defect counts as named while its guests stay near their sites and no other atom leaves its own by most of a bond. Other defects of the same atoms, such as swaps, weren't searched in full. Charge transition levels are thermodynamic, between the lowest shapes and spins found at each charge, and include the weakly screened energy of charging a sheet in vacuum. Of the band gaps, only the screened hybrid's and G₀W₀'s have that energy too, so a level just beyond another method's edge (a negative depth) can be inside a free sheet's gap. The screened hybrid's depths can be a few tenths of an eV too large, as its gap is mostly wider than G₀W₀'s and lacks spin–orbit coupling. A substrate or a dielectric would narrow the gap, and make donors and acceptors shallower. A carrier spreads over the cell if its mean weight on the outer half of the atoms is over 60% of that on all. A charge that is only such a carrier isn't counted, and a method that doesn't hold a charge has no value for its levels. A defect that is positive at mid-gap acts as a donor, and one that is negative as an acceptor, while a neutral one may still be a deep trap. There two charges are given where a level lies within 0.1 eV, and a neutral defect's spread carrier counts as given up. The screening length is 2π times the in-plane polarisability. One-electron levels are Kohn–Sham eigenvalues above that method's valence band, aligned by the far atoms with no charge correction. They're among the ten bands on either side of the last filled one, less those that spread over the cell. Without spin or spin–orbit coupling each holds two electrons. HSE06's solid reservoirs have r²SCAN+rVV10's cells, which are scaled to its own minimum unless they hold layers, chains or molecules. In a limit that is rich in one of the host's elements, the monolayer sets the other's, and no further compound is considered. A method in which the monolayer is unstable against its elements has no such limits. Heights count from the bent sheet, and nearest atoms are in Å from the defect's middle, with z along the normal. Moments are Hirshfeld's. A small v is a vacancy.", "notes": ["The charge +3 wasn't tried, and may be stable too.", "In HSE06 the charge -1 is stable over less than 0.15 eV, which is within the method's error.", "In the screened hybrid the charge -2 is stable over less than 0.15 eV, which is within the method's error."], "host_values": {"lattice_constants_Å": {"HSE06": [3.678], "r²SCAN+rVV10": [3.678], "rev-vdW-DF2": [3.664]}, "bonds_in_HSE06_Å": {"Zr–S": [2.56]}, "band_gap_eV": {"HSE06": 2.05, "screened hybrid": 2.86, "r²SCAN+rVV10": 1.54, "rev-vdW-DF2": 1.14, "r²SCAN+rVV10 with spin–orbit coupling": 1.49, "G₀W₀ from r²SCAN, on HSE06's structure": 2.77}, "valence_band_from_the_vacuum_eV": {"HSE06": -7.11, "screened hybrid": -7.51, "r²SCAN+rVV10": -6.8, "rev-vdW-DF2": -6.59, "r²SCAN+rVV10 with spin–orbit coupling": -6.76}, "static_screening_length_in_r²SCAN+rVV10_Å": 122.3, "carriers_trapped_by_the_perfect_sheet": {"about": "In the same cells and methods, the sheet with no defect was searched for a pair of holes or of electrons that traps itself, from joined atoms and broken bonds, and in HSE06 for a single carrier, from a few distortions. A positive depth means that they are lower trapped than in the band, and a negative one that the state is metastable. No barrier to trapping was calculated, and none of this was checked against a measurement.", "states": [{"carriers": "two holes", "structure_in_HSE06": "Of the host's atoms, these have drawn together: S–S from 3.68 to 2.08 Å. Of the host's atoms, these have drawn apart: S–Zr from 2.56 to 3.67 Å (×2). The sheet bends by 0.3 Å across the cell.", "transition": "(+2/0)", "above_the_valence_band_eV": {"HSE06": -0.04, "screened hybrid": 0.24, "r²SCAN+rVV10": -0.44}}]}, "formation_energy_eV_per_formula_unit": {"HSE06": -5.29, "r²SCAN+rVV10": -5.19, "rev-vdW-DF2": -4.7}}, "formation_energy_when_neutral_eV": {"caution": "Some of these results are doubtful; see the notes after them.", "from α-B": {"HSE06": 2.68, "r²SCAN+rVV10": 2.61, "rev-vdW-DF2": 2.25}, "notes_on_the_results": {"caution": ["The defect overlaps its images, so this value depends on the cell's size. In r²SCAN+rVV10 it moves by +0.13 eV from Γ to the zone's boundary. In r²SCAN+rVV10 and rev-vdW-DF2 a carrier spreads over the cell, unlike in HSE06."]}}, "energy_released_as_the_free_neutral_atom_joins_the_sheet_eV": {"HSE06": 3.53, "r²SCAN+rVV10": 3.69, "rev-vdW-DF2": 3.94}, "charge_with_the_Fermi_level_at_mid_gap": {"HSE06": "+1", "screened hybrid": "+1", "r²SCAN+rVV10": "+1", "rev-vdW-DF2": "+1"}, "charges_stable_within_the_gap": {"HSE06": [2, 1, 0, -1], "screened hybrid": [2, 1, 0, -1, -2]}, "charge_transition_levels": [{"transition": "(+2/+1)", "caution": "Some of these results are doubtful; see the notes after them.", "from_the_vacuum_eV": {"HSE06": -6.25, "screened hybrid": -6.25, "r²SCAN+rVV10": -6.24, "rev-vdW-DF2": -6.32, "r²SCAN+rVV10 with spin–orbit coupling": -6.23}, "above_the_valence_band_eV": {"HSE06": 0.86, "screened hybrid": 1.26, "r²SCAN+rVV10": 0.56, "rev-vdW-DF2": 0.27, "r²SCAN+rVV10 with spin–orbit coupling": 0.52}, "below_the_conduction_band_eV": {"HSE06": 1.19, "screened hybrid": 1.6, "r²SCAN+rVV10": 0.97, "rev-vdW-DF2": 0.86, "r²SCAN+rVV10 with spin–orbit coupling": 0.97}, "notes_on_the_results": {"caution": ["At the charge +2 the same atoms were 0.4 eV lower as another defect, in r²SCAN+rVV10's rough search, which isn't counted."]}}, {"transition": "(+1/0)", "caution": "Some of these results are doubtful; see the notes after them.", "from_the_vacuum_eV": {"HSE06": -5.35, "screened hybrid": -5.36, "r²SCAN+rVV10": -5.5, "rev-vdW-DF2": -5.67, "r²SCAN+rVV10 with spin–orbit coupling": -5.5}, "above_the_valence_band_eV": {"HSE06": 1.76, "screened hybrid": 2.15, "r²SCAN+rVV10": 1.3, "rev-vdW-DF2": 0.92, "r²SCAN+rVV10 with spin–orbit coupling": 1.26}, "below_the_conduction_band_eV": {"HSE06": 0.29, "screened hybrid": 0.71, "r²SCAN+rVV10": 0.23, "rev-vdW-DF2": 0.21, "r²SCAN+rVV10 with spin–orbit coupling": 0.23}, "notes_on_the_results": {"caution": ["In r²SCAN+rVV10, rev-vdW-DF2 and r²SCAN+rVV10 with spin–orbit coupling a carrier spreads over the cell, unlike in HSE06."]}}, {"transition": "(0/-1)", "caution": "Some of these results are doubtful; see the notes after them.", "from_the_vacuum_eV": {"HSE06": -5.08, "screened hybrid": -5.19, "r²SCAN+rVV10": -5.07, "rev-vdW-DF2": -5.14, "r²SCAN+rVV10 with spin–orbit coupling": -5.07}, "above_the_valence_band_eV": {"HSE06": 2.03, "screened hybrid": 2.31, "r²SCAN+rVV10": 1.73, "rev-vdW-DF2": 1.46, "r²SCAN+rVV10 with spin–orbit coupling": 1.69}, "below_the_conduction_band_eV": {"HSE06": 0.03, "screened hybrid": 0.54, "r²SCAN+rVV10": -0.2, "rev-vdW-DF2": -0.32, "r²SCAN+rVV10 with spin–orbit coupling": -0.2}, "notes_on_the_results": {"caution": ["In r²SCAN+rVV10, rev-vdW-DF2 and r²SCAN+rVV10 with spin–orbit coupling a carrier spreads over the cell, unlike in HSE06."]}}, {"transition": "(-1/-2)", "from_the_vacuum_eV": {"HSE06": -4.64, "screened hybrid": -4.69, "r²SCAN+rVV10": -4.75, "r²SCAN+rVV10 with spin–orbit coupling": -4.75}, "above_the_valence_band_eV": {"HSE06": 2.47, "screened hybrid": 2.82, "r²SCAN+rVV10": 2.05, "r²SCAN+rVV10 with spin–orbit coupling": 2.0}, "below_the_conduction_band_eV": {"HSE06": -0.42, "screened hybrid": 0.04, "r²SCAN+rVV10": -0.51, "r²SCAN+rVV10 with spin–orbit coupling": -0.51}}], "agreement_of_the_methods": "HSE06, r²SCAN+rVV10 and rev-vdW-DF2 agree on the sign of the formation energy from the elements, and span 0.43 eV, or 16% of the largest. HSE06, screened hybrid, r²SCAN+rVV10 and rev-vdW-DF2 agree on its charge at mid-gap. From the vacuum, the 4 functionals' (+2/+1) levels span 0.08 eV, or 4% of HSE06's gap. From the vacuum, the 4 functionals' (+1/0) levels span 0.32 eV, or 16% of HSE06's gap. From the vacuum, the 4 functionals' (0/-1) levels span 0.12 eV, or 6% of HSE06's gap. From the vacuum, the 3 functionals' (-1/-2) levels span 0.11 eV, or 5% of HSE06's gap.", "states": [{"charge": 2, "method": "HSE06", "net_spin_μB": 1, "structure": "One B lies 0.63 Å from the sheet's middle plane, in a hollow, with 3 S at 1.84 (×2) and 1.89 Å and 3 Zr at 2.33 and 2.71 (×2) Å. The sheet bends by 0.3 Å across the cell.", "largest_moments_μB": ["Zr 0.20", "B 0.16", "S 0.08", "S 0.08", "S 0.06", "Zr 0.06", "Zr 0.06"], "Bader_charges_e": ["B +1.18"], "one_electron_levels_in_the_gap_eV": {"HSE06": ["1.00: up, filled, 53% on S, 31% on Zr, 16% on B", "1.80: down, empty, 44% on S, 43% on Zr, 13% on B"], "r²SCAN+rVV10 with spin–orbit coupling": ["0.81: filled", "1.28: empty"]}, "charge_correction_eV": 1.79, "nearest_atoms": ["B 0.00 0.00 -0.52", "S 1.24 -1.13 -1.29", "S -0.36 1.64 -1.29", "S -0.53 -0.30 1.26", "Zr 1.69 0.98 0.73", "Zr -2.57 0.75 -0.13", "Zr -0.64 -2.60 -0.12", "S -2.44 -1.41 -1.53", "S 3.14 1.82 -1.04"]}, {"charge": 1, "method": "HSE06", "net_spin_μB": 0, "structure": "One B lies 0.60 Å from the sheet's middle plane, with 3 S at 1.88 (×2) and 1.91 Å and 3 Zr at 2.32 and 2.49 (×2) Å. The sheet bends by 0.3 Å across the cell.", "Bader_charges_e": ["B +0.77"], "one_electron_levels_in_the_gap_eV": {"HSE06": ["0.81: filled, 52% on S, 30% on Zr, 17% on B"], "r²SCAN+rVV10 with spin–orbit coupling": ["0.72 (×2): filled"]}, "charge_correction_eV": 0.47, "nearest_atoms": ["B 0.00 0.00 -0.54", "S 1.37 -1.05 -1.28", "S -0.22 1.71 -1.28", "S -0.43 -0.25 1.31", "Zr 1.74 1.01 0.62", "Zr -0.60 -2.40 -0.25", "Zr -2.38 0.68 -0.25", "S -2.52 -1.45 -1.64", "S 3.27 1.89 -1.11"]}, {"charge": 0, "method": "HSE06", "net_spin_μB": 1, "structure": "One B lies 0.59 Å from the sheet's middle plane, with 3 S at 1.89 (×2) and 1.92 Å and 3 Zr at 2.31 and 2.48 (×2) Å. The sheet bends by 0.3 Å across the cell.", "largest_moments_μB": ["Zr 0.08", "Zr 0.06", "Zr 0.06"], "Bader_charges_e": ["B +0.72"], "one_electron_levels_in_the_gap_eV": {"HSE06": ["0.72: up, filled, 53% on S, 30% on Zr, 17% on B", "1.82: up, filled, 58% on Zr, 40% on S", "0.78: down, filled, 52% on S, 30% on Zr, 18% on B"], "r²SCAN+rVV10 with spin–orbit coupling": ["0.67: filled", "0.70: filled"]}, "nearest_atoms": ["B 0.00 0.00 -0.55", "S 1.38 -1.05 -1.30", "S -0.22 1.72 -1.31", "S -0.41 -0.24 1.31", "Zr 1.76 1.01 0.55", "Zr -2.36 0.67 -0.25", "Zr -0.60 -2.38 -0.25", "S -2.53 -1.46 -1.66", "S 3.30 1.91 -1.16"], "next_states_found": [{"higher_by_eV": {"HSE06": 0.17}, "net_spin_μB": 1, "structure": "One B lies 1.26 Å from the sheet's middle plane, bridging two atoms, with 2 S at 1.82 Å and 3 Zr at 2.42 and 2.45 (×2) Å. Of the host's atoms, these have drawn together: Zr–Zr from 3.68 to 3.25 Å. The sheet bends by 0.2 Å across the cell."}]}, {"charge": -1, "method": "HSE06", "net_spin_μB": 0, "structure": "One B lies 1.23 Å from the sheet's middle plane, bridging two atoms, with 2 S at 1.83 Å and 3 Zr at 2.29 and 2.46 (×2) Å. Of the host's atoms, these have drawn together: Zr–Zr from 3.68 to 3.23 Å. The sheet bends by 0.2 Å across the cell.", "Bader_charges_e": ["B +0.43"], "one_electron_levels_in_the_gap_eV": {"HSE06": ["0.33: filled, 56% on S, 28% on Zr, 17% on B", "1.18: filled, 43% on Zr, 39% on S, 18% on B"], "r²SCAN+rVV10 with spin–orbit coupling": ["0.28 (×2): filled", "1.04 (×2): filled"]}, "charge_correction_eV": 0.41, "nearest_atoms": ["B 0.00 0.00 -1.20", "S -0.23 1.79 -1.54", "S 1.44 -1.09 -1.54", "Zr 1.44 0.83 0.38", "Zr -0.52 -2.17 -0.16", "Zr -2.14 0.63 -0.16", "S -0.55 -0.32 1.64", "S -2.57 -1.49 -1.55", "S 3.24 1.87 -1.22"], "next_states_found": [{"higher_by_eV": {"HSE06": 0.08}, "net_spin_μB": 0, "structure": "One B lies 0.58 Å from the sheet's middle plane, with 3 S at 1.90 (×2) and 1.92 Å and 3 Zr at 2.30 and 2.47 (×2) Å. The sheet bends by 0.2 Å across the cell."}, {"higher_by_eV": {"HSE06": 0.23}, "net_spin_μB": 0, "structure": "One B lies 1.27 Å from the sheet's middle plane, bridging two atoms, with 2 S at 1.82 Å and 3 Zr at 2.42 and 2.44 (×2) Å. Of the host's atoms, these have drawn together: Zr–Zr from 3.68 to 3.14 Å. The sheet bends by 0.2 Å across the cell. Its moments are opposed (a broken-symmetry state), so this isn't a true gap between multiplets."}]}, {"charge": -2, "method": "HSE06", "net_spin_μB": 1, "structure": "One B lies 1.23 Å from the sheet's middle plane, bridging two atoms, with 2 S at 1.83 Å and 3 Zr at 2.29 and 2.45 (×2) Å. Of the host's atoms, these have drawn together: Zr–Zr from 3.68 to 3.10 Å. The sheet bends by 0.2 Å across the cell.", "largest_moments_μB": ["Zr 0.29", "Zr 0.29", "S 0.05"], "Bader_charges_e": ["B +0.44"], "one_electron_levels_in_the_gap_eV": {"HSE06": ["0.32: up, filled, 54% on S, 29% on Zr, 16% on B", "1.21: up, filled, 44% on Zr, 38% on S, 18% on B", "1.56: up, filled, 64% on Zr, 34% on S", "0.37: down, filled, 54% on S, 28% on Zr, 17% on B", "1.23: down, filled, 44% on Zr, 38% on S, 18% on B"], "r²SCAN+rVV10 with spin–orbit coupling": ["0.27: filled", "0.30: filled", "1.03: filled", "1.06: filled", "1.43: filled"]}, "charge_correction_eV": 1.73, "nearest_atoms": ["B 0.00 0.00 -1.19", "S -0.23 1.79 -1.52", "S 1.44 -1.09 -1.52", "Zr 1.43 0.82 0.40", "Zr -0.57 -2.12 -0.11", "Zr -2.12 0.57 -0.11", "S -0.46 -0.26 1.71", "S -2.55 -1.48 -1.68", "S 3.26 1.88 -1.22"]}], "lowest_neutral_shapes_of_the_search": [{"method": "r²SCAN+rVV10, roughly, in the small cell", "above_the_lowest_eV": 0.0, "net_spin_μB": 1, "structure": "One B lies 0.61 Å from the sheet's middle plane, in a hollow, with 3 S at 1.90 (×2) and 1.92 Å and 3 Zr at 2.31 and 2.49 (×2) Å. The sheet bends by 0.2 Å across the cell."}, {"method": "r²SCAN+rVV10, roughly, in the small cell", "above_the_lowest_eV": 0.06, "net_spin_μB": 1, "structure": "One B lies 1.26 Å from the sheet's middle plane, bridging two atoms, with 2 S at 1.83 Å and 3 Zr at 2.41 and 2.47 (×2) Å. Of the host's atoms, these have drawn together: Zr–Zr from 3.68 to 3.28 Å."}, {"method": "r²SCAN+rVV10, roughly, in the small cell", "above_the_lowest_eV": 0.36, "net_spin_μB": 1, "structure": "One B lies 1.26 Å from the sheet's middle plane, bridging two atoms, with 2 S at 1.77 and 1.91 Å and 3 Zr at 2.33, 2.62 and 2.75 Å. Of the host's atoms, these have drawn apart: S–Zr from 2.57 to 3.56 Å and S–Zr from 2.57 to 4.00 Å. The sheet bends by 0.2 Å across the cell."}, {"method": "r²SCAN+rVV10, roughly, in the small cell", "above_the_lowest_eV": 0.38, "net_spin_μB": 1, "structure": "One B lies 1.14 Å from the sheet's middle plane, bridging two atoms, with 2 S at 1.78 and 1.95 Å and 2 Zr at 2.29 and 2.63 Å. Of the host's atoms, these have drawn apart: S–Zr from 2.57 to 3.89 Å. The sheet bends by 0.2 Å across the cell."}], "run_times": ["r²SCAN+rVV10 single point in our DFT code (36 atoms): 11 s on 4 vCPUs (AMD EPYC).", "r²SCAN+rVV10 rough relaxations of the search, up to eight in turn, in our DFT code, 15 runs (37 atoms): 49 to 1,241 s each on 4 vCPUs (AMD EPYC 9755).", "relaxations with a learned potential, and not DFT (37 atoms): 6 s on one shared H100.", "r²SCAN+rVV10 single point in our DFT code, 7 runs (108 to 109 atoms): 29 to 142 s each on 16 vCPUs (AMD EPYC, AMD EPYC 9755, Intel Xeon 6975P-C).", "r²SCAN+rVV10 relaxation in our DFT code, 11 runs (109 atoms): 112 to 305 s each on 16 vCPUs (AMD EPYC 9755, Intel Xeon 6975P-C, Intel Xeon Platinum 8488C).", "HSE06 single point in our DFT code (108 atoms): 15 s on one H200.", "HSE06 relaxation in our DFT code, 12 runs (109 atoms): 13 to 27 s each on one H100.", "HSE06 search for a lower electronic state in our DFT code, 6 runs (109 atoms): 28 to 95 s each on one H100.", "r²SCAN+rVV10 search for a lower electronic state in our DFT code, 5 runs (109 atoms): 311 to 539 s each on 16 vCPUs (AMD EPYC 9755).", "screened hybrid single point in our DFT code (108 atoms): 24 s on one H100.", "screened hybrid single point with a search for a lower electronic state in our DFT code, 5 runs (109 atoms): 42 to 108 s each on one H100.", "rev-vdW-DF2 single point in our DFT code (108 atoms): 21 s on 16 vCPUs (AMD EPYC).", "rev-vdW-DF2 relaxation with a search for a lower electronic state in our DFT code, 5 runs (109 atoms): 101 to 360 s each on 16 vCPUs (AMD EPYC 9755, Intel Xeon 6975P-C, Intel Xeon Platinum 8488C).", "r²SCAN+rVV10 spin–orbit single point in our DFT code (108 atoms): 16 s on one H200.", "r²SCAN+rVV10 spin–orbit single point with a search for a lower electronic state in our DFT code, 5 runs (109 atoms): 25 to 41 s each on one H100."]}